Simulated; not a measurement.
{"formula": "LuPtSb", "space_group": "F-43m", "property": "band gap under pressure", "method": {"name": "r²SCAN, from cells of slightly less and more volume with the shape and atoms relaxed, at 0 K", "program": "dft", "known_error": "In our tests of r²SCAN on nine mostly stiff crystals without moments, the gap's dE/d ln V was on average 1.0 eV from the measured one and its dE/dP 7 meV per GPa, though a soft crystal's error per GPa can be many times that."}, "notes": ["The remaining notes are on the crystal's structure and ground state.", "With spin–orbit coupling a gap in r²SCAN is usually too narrow, so it needn't be nearer the real one than the gap without."], "caution": "Some of these results are doubtful; see the notes after them.", "values": {"gap_slope_with_pressure_meV_per_GPa": null, "gap_slope_with_log_volume_eV": null, "least_direct_gap_slope_with_log_volume_eV": null, "hydrostatic_bulk_modulus_GPa": 114}, "structure": {"cell": {"a": 6.494}, "sites": [["Lu", "4a", 0, 0, 0], ["Pt", "4c", 0.25, 0.25, 0.25], ["Sb", "4b", 0.5, 0.5, 0.5]], "relaxed_in": "r²SCAN", "starting_structure": "a calculated one from the Materials Project"}, "ground_state": {"method": "r²SCAN", "program": "dft", "energy_above_hull_meV_per_atom": 0, "band_gap_eV": 0.13, "band_gap_with_spin_orbit_eV": 0.0, "magnetic_order": "none"}, "notes_on_the_results": {"notes": ["With 1% less and more volume (steps of 0.01 in ln V), and the shape and atoms relaxed, the pressure changes by +1.17 and −1.10 GPa, which is a bulk modulus of 114 GPa.", "The r²SCAN gap falls under 0.05 eV, which counts as none, when stretched, so no slope is given. From the squeezed cell to the stretched one, the conduction bands begin 0.210, 0.128 and 0.048 eV above the top of the valence bands.", "Spin–orbit coupling closes the gap in r²SCAN, so these values, which leave it out, may be far off.", "The remaining notes are on the crystal's structure and ground state.", "Without spin–orbit coupling, a narrow gap in r²SCAN of a compound of Sb, Te, Hg or Tl can be too wide as well as too narrow."]}, "run_times": {"this_property": ["r²SCAN relaxation in a fixed cell, 3 runs (3 atoms, 8×8×8 k-mesh, 1 step): 5 to 7 s each on 4 vCPUs (AMD EPYC), summing to 18 s.", "r²SCAN single point with band energies, 2 runs (3 atoms): 9 s (8×8×8 k-mesh, bands at 108 k-points) and 10 s (7×7×7 k-mesh, bands at 72 k-points) on 4 vCPUs (AMD EPYC).", "Together these used 2.5 vCPU-minutes."]}}